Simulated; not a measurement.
{"formula": "ScMgAuIn", "space_group": "F-43m", "property": "Bader charges", "method": {"name": "r²SCAN, with Bader's analysis of the density", "program": "our DFT code", "known_error": "In our tests on over 100 crystals, our DFT code's and VASP's mean charges of an element differed by 0.01 e in the median, and by about 0.3 e at most, in perchlorates, where our DFT code's match a calculation with all the electrons."}, "notes": ["A Bader charge is not an oxidation state: in a salt it's usually smaller, and in an alloy it also counts how the atoms share the space.", "Our own script averages the atoms' charges, and gives any maximum of the density on a bond between two like atoms of a non-metal or metalloid to those atoms.", "Electrons between the atoms, as in an electride, count as an atom's unless the density has a maximum there.", "The values leave out spin–orbit coupling."], "values": {"mean_charges_e": {"Sc": 1.5, "Mg": 1.57, "Au": -1.97, "In": -1.11}, "mean_basin_volumes_Å3": {"Sc": 11.9, "Mg": 6.2, "Au": 32.2, "In": 29.3}}, "structure": {"cell": {"a": 6.83}, "sites": [["Sc", "4a", 0, 0, 0], ["Mg", "4b", 0.5, 0.5, 0.5], ["Au", "4c", 0.25, 0.25, 0.25], ["In", "4d", 0.75, 0.75, 0.75]], "relaxed_in": "r²SCAN", "starting_structure": "a calculated one from the Alexandria database"}, "ground_state": {"method": "r²SCAN", "program": "our DFT code", "energy_above_hull_meV_per_atom": 46, "magnetic_order": "none"}, "run_times": {"this_property": ["Our DFT code, r²SCAN single point with Bader charges (4 atoms, 14×14×14 k-mesh): 14 s on 4 vCPUs (AMD EPYC)."]}}